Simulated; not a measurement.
{"formula": "V2Pd8Sb", "space_group": "C2/m", "property": "Bader charges", "method": {"name": "r²SCAN, with Bader's analysis of the density", "program": "our DFT code", "known_error": "In our tests on over 100 crystals, our DFT code's and VASP's mean charges of an element differed by 0.01 e in the median, and by about 0.3 e at most, in perchlorates, where our DFT code's match a calculation with all the electrons."}, "notes": ["Sites are numbered by element in the order of the structure's list, and are given only where an element's atoms differ by 0.05 e or more.", "A Bader charge is not an oxidation state: in a salt it's usually smaller, and in an alloy it also counts how the atoms share the space.", "Our own script averages the atoms' charges, and gives any maximum of the density on a bond between two like atoms of a non-metal or metalloid to those atoms.", "Electrons between the atoms, as in an electride, count as an atom's unless the density has a maximum there.", "The values leave out spin–orbit coupling.", "The remaining notes are on the crystal's structure and ground state.", "A non-collinear magnetic order, of which none was calculated, may be lower.", "r²SCAN can give a metal moments that are too large, or that the real one lacks, and can choose the wrong order."], "caution": "The crystal's structure or ground state is in some doubt; see the notes after the results.", "structure": {"cell": {"a": 14.113, "b": 3.986, "c": 6.144, "beta": 103.92}, "sites": [["V", "4i", 0.2758, 0, 0.356], ["Pd", "4i", 0.0975, 0, 0.463], ["Pd", "4i", 0.1812, 0, 0.918], ["Pd", "4i", 0.3501, 0, 0.7915], ["Pd", "4i", 0.4546, 0, 0.2672], ["Sb", "2a", 0, 0, 0]], "relaxed_in": "r²SCAN", "starting_structure": "a calculated one from the Alexandria database"}, "values": {"mean_charges_e": {"V": 1.2, "Pd": -0.37, "Sb": 0.58}, "charges_of_unlike_sites_e": {"Pd1": -0.41, "Pd2": -0.36, "Pd3": -0.45, "Pd4": -0.26}, "mean_basin_volumes_Å3": {"V": 10.3, "Pd": 16.2, "Sb": 17.1}}, "ground_state": {"method": "r²SCAN", "program": "our DFT code", "energy_above_hull_meV_per_atom": 41, "magnetic_order": "antiferromagnetic"}, "notes_on_the_results": {"notes": ["The remaining notes are on the crystal's structure and ground state.", "In its magnetic order, a distortion shifts atoms by up to 0.01 Å, which is averaged out in the structure that is given."]}, "run_times": {"this_property": ["Our DFT code, r²SCAN single point with Bader charges (22 atoms, 320 k-points, spin-polarised): 3.4 min on 16 vCPUs (AMD EPYC)."]}}